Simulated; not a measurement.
{"formula": "CaPd12Sn3", "space_group": "P4/mmm", "property": "relaxed structure and formation energy", "method": {"name": "r²SCAN", "program": "dft", "known_error": "On alloys and other crystals with few anions or none in our tests, it missed measured formation enthalpies by 0.05 eV per atom and volumes by 1.5% on average. Its competing phases and elements may have used any of our builds. Put on one zero, their energies agreed within 0.13 meV per atom in nine of ten, but about one magnetic run in fifty ended in another state."}, "notes": ["A learned potential took the relaxation's first steps, and DFT finished it. No distortion of lower symmetry was looked for, except any that an order of spins or orbitals brings, so the crystal may be unstable against one.", "The values with spin–orbit coupling rest on a further run, with no atom moved. All the others leave it out.", "The hull is built from a list of measured and predicted phases of these elements, in the same method. Most of those were relaxed by a learned potential and then loosely by DFT, which in a few left the potential's cell as it was.", "In our tests the cohesive energies of 22 transition metals missed by 0.4 eV per atom on average, and a compound carries its elements' errors in proportion.", "The states at the Fermi level are averaged over about 0.1 eV.", "A label such as Pd1 counts that element's sites, in the structure's order.", "The formation energy is relative to fcc Ca, fcc Pd (ferromagnetic in r²SCAN, unlike the real metal; the moments lower that metal by about 10 meV per Pd atom) and grey Sn.", "Our list of phases has no other structure of this formula, so none was compared.", "r²SCAN puts grey tin, the reference for Sn, about 0.1 eV per atom too far below white tin, the metal (against the real difference in Mehl et al., arXiv:2010.07168). So a metal's formation energy can be about 0.1 eV too high for each Sn atom, as our fit to measured intermetallics also finds, with a wide scatter. That changes its energy above the hull only where elemental Sn is a competing phase."], "values": {"formation_energy_eV_per_atom": -0.501, "energy_above_hull_meV_per_atom": 17, "cohesive_energy_eV_per_atom": 4.32, "band_gap_eV": 0.0, "states_at_fermi_level_per_eV_per_atom": 0.39, "unenhanced_sommerfeld_coefficient_mJ_per_K2_per_mol_of_atoms": 0.92, "density_g_per_cm3": 10.65, "volume_Å3_per_atom": 16.3, "magnetic_order": "none", "formation_energy_with_spin_orbit_eV_per_atom": -0.496, "band_gap_with_spin_orbit_eV": 0.0, "states_at_fermi_level_with_spin_orbit_per_eV_per_atom": 0.41, "dimensions_of_bonding": 3, "is_polar": false, "nearest_neighbours_Å": {"Pd–Sn": 2.78, "Pd–Pd": 2.8, "Ca–Pd": 2.85}, "neighbours": {"Ca": "12 Pd (4 at 2.85 and 8 at 2.93 Å) [cuboctahedron]", "Pd1": "4 Ca at 2.85 Å and 8 Pd at 2.93 Å [cuboctahedron]", "Pd2 and Pd3": "8 Pd at 2.80 to 2.83 Å and 4 Sn at 2.85 Å [cuboctahedron]", "Pd4": "2 Sn at 2.78 Å, 8 Pd (2 at 2.80, 4 at 2.85 and 2 at 2.93 Å) and 2 Ca at 2.93 Å", "Pd5": "8 Pd (2 at 2.81, 2 at 2.83 and 4 at 2.85 Å) and 4 Sn (2 at 2.83 and 2 at 2.84 Å) [cuboctahedron]", "Sn1 and Sn2": "12 Pd at 2.78 to 2.85 Å [cuboctahedron]"}, "shortest_distances_of_other_pairs_Å": {"Sn–Sn": 3.98}, "lowest_mixture_of_other_formulas": [{"formula": "Pd3Sn", "space_group": "Pm-3m", "share_of_atoms": 0.75, "formation_energy_eV_per_atom": -0.5, "structure_is_from": "the Materials Project"}, {"formula": "CaPd3", "space_group": "R-3m", "share_of_atoms": 0.25, "formation_energy_eV_per_atom": -0.571, "structure_is_by_analogy": true}], "energy_above_that_mixture_meV_per_atom": 17}, "structure": {"cell": {"a": 4.034, "c": 16.021}, "sites": [["Ca", "1a", 0, 0, 0], ["Pd", "1c", 0.5, 0.5, 0], ["Pd", "1d", 0.5, 0.5, 0.5], ["Pd", "2h", 0.5, 0.5, 0.2539], ["Pd", "4i", 0, 0.5, 0.1325], ["Pd", "4i", 0, 0.5, 0.3764], ["Sn", "1b", 0, 0, 0.5], ["Sn", "2g", 0, 0, 0.2519]], "relaxed_in": "r²SCAN", "before_relaxation": {"source": "a calculated one from the Alexandria database", "space_group": "P4/mmm", "cell": {"a": 4.07, "c": 16.163}, "sites": [["Ca", "1a", 0, 0, 0], ["Pd", "1c", 0.5, 0.5, 0], ["Pd", "1d", 0.5, 0.5, 0.5], ["Pd", "2h", 0.5, 0.5, 0.2545], ["Pd", "4i", 0, 0.5, 0.1322], ["Pd", "4i", 0, 0.5, 0.3765], ["Sn", "1b", 0, 0, 0.5], ["Sn", "2g", 0, 0, 0.2518]]}}, "notes_on_the_results": {"notes": ["The relaxed crystal is itself among the listed phases, one from Alexandria.", "No lower state came from starting with parallel spins."]}, "run_times": {"relaxation_and_ground_state": ["The learned potential PET-MAD, first guess at the structure, which DFT may not use (16 atoms): 16 s on 4 vCPUs (AMD EPYC).", "r²SCAN single point, 4 runs (16 atoms): from 19 s (32 k-points, spin-polarised) to 50 s (144 k-points, spin-polarised, light settings) on 4 vCPUs (Intel Xeon), summing to 1.9 min.", "r²SCAN single point (16 atoms, 864 k-points): 20 s on 16 vCPUs (Intel Xeon).", "r²SCAN relaxation (16 atoms, 243 k-points, 5 steps): 20 s on 16 vCPUs (Intel Xeon).", "r²SCAN single point with band energies (16 atoms, 196 k-points, bands at 103 k-points): 27 s on 16 vCPUs (Intel Xeon).", "r²SCAN single point with density of states (16 atoms, 98 k-points, 784-point k-mesh for the density of states): 17 s on 16 vCPUs (Intel Xeon).", "r²SCAN+SOC single point with density of states (16 atoms, 98 k-points, 784-point k-mesh for the density of states): 1.9 min on 16 vCPUs (Intel Xeon).", "Together these used 62 vCPU-minutes."]}}